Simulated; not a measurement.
{"formula": "CeYbSe3", "space_group": "Cmcm", "property": "altermagnetism and spin splitting", "method": {"name": "r²SCAN+rVV10", "program": "dft", "known_error": "Its classing of a given order agreed with a second analysis for all 137 antiferromagnets in our tests, so it is as sure as the calculated order and structure."}, "notes": ["In the calculated order, spins are opposed in all of the Ce–Ce pairs at 4.03 Å and in all of the Yb–Yb pairs at 4.03 Å. The real crystal's pattern can be another.", "The values leave out spin–orbit coupling.", "The remaining notes are on the crystal's structure and ground state.", "r²SCAN leaves the 4f electron of trivalent Ce at the Fermi level, which can make an insulator a metal. A partly filled 4f shell has several states in r²SCAN, and a calculation can end in one that is up to 0.1 eV per atom above the lowest. r²SCAN binds trivalent Yb too weakly, by about 0.6 eV for each Yb atom beyond its usual error, and divalent YbCl₂ by 0.4, in our tests against measurement. It also puts Yb's filled 4f levels too high, which narrows the gap of a compound of divalent Yb or closes it.", "r²SCAN+rVV10 can give a metal moments that are too large, or that the real one lacks, and can choose the wrong order."], "caution": "The crystal's structure or ground state is in some doubt; see the notes after the results.", "structure": {"cell": {"a": 4.026, "b": 13.192, "c": 9.843}, "sites": [["Ce", "4c", 0, 0.2508, 0.25], ["Yb", "4a", 0, 0, 0], ["Se", "4c", 0, 0.9083, 0.25], ["Se", "8f", 0, 0.3548, 0.5666]], "relaxed_in": "r²SCAN+rVV10", "starting_structure": "a measured one from the Crystallography Open Database"}, "values": {"is_altermagnet": false, "largest_spin_moment_within_a_sphere_μB": 0.74}, "ground_state": {"method": "r²SCAN+rVV10", "program": "dft", "energy_above_hull_meV_per_atom": 11, "magnetic_order": "antiferromagnetic"}, "notes_on_the_results": {"notes": ["It isn't an altermagnet, since a translation takes one spin's atoms to the other's, which makes the two spins' bands the same at every k-point. None of the orders that were searched is one.", "The remaining notes are on the crystal's structure and ground state.", "One compound that might be among its lowest competing phases, Ce₄Yb₁₁Se₂₂ (from the Materials Project, space group C2/m, with 37 atoms in its primitive cell), went uncalculated, so the energy above the hull may be too low.", "In its magnetic order, a distortion strains the crystal by up to 0.2% and shifts atoms by up to 0.02 Å, which is averaged out in the structure that is given.", "With an open 4f shell on Yb, the crystal may really have a gap: in our tests r²SCAN left none in NaYbS₂, to which HSE06 gave 2.2 eV.", "A further run with spin–orbit coupling ended with markedly other moments than the ground state's, which may or may not be the coupling's doing."]}}